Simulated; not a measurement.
{"formula": "TaMnFe4", "space_group": "F-43m", "property": "relaxed structure and formation energy", "method": {"name": "r²SCAN", "program": "dft", "known_error": "On magnetic metals in our tests, it missed measured formation enthalpies by 0.08 eV per atom and volumes by 2% on average. Its competing phases and elements may have used one too. Put on one zero, their energies agreed within 0.13 meV per atom in nine of ten, but about one magnetic run in fifty ended in another state."}, "notes": ["A learned potential took the relaxation's first steps, and DFT finished it. No distortion of lower symmetry was looked for, except any that an order of spins or orbitals brings, so the crystal may be unstable against one.", "The values with spin–orbit coupling rest on a further run, with no atom moved and the spins started along c. All the others leave it out.", "The hull is built from a list of measured and predicted phases of these elements, in the same method. Most of those were relaxed by a learned potential and then loosely by DFT, which in a few left the potential's cell as it was.", "In our tests the cohesive energies of 22 transition metals missed by 0.4 eV per atom on average, and a compound carries its elements' errors in proportion.", "The states at the Fermi level are averaged over about 0.1 eV.", "The formation energy is relative to bcc Ta, antiferromagnetic δ-Mn (lower in r²SCAN than its usual form) and ferromagnetic bcc Fe.", "Our list of phases has no other structure of this formula, so none was compared.", "r²SCAN puts the magnetic metals Cr, Fe and Co too low in energy beside many of their compounds, so one that has been made can seem unstable, most of all where that element is among its competing phases. In our tests, the formation energies of CoSb, Co₂P, Zr₂Co, HfCo₂, FeGe, FeSi and Cr₃Si lay about 0.1 to 0.2 eV per atom above measured ones, but those of Pt's alloys with Cr or Fe (CrPt₃, FePt, FePt₃ and Fe₃Pt) lay about as far below.", "The magnetic orders were compared without spin–orbit coupling, which is strong on Ta, and can change which is lowest.", "r²SCAN can give a metal moments that are too large, or that the real one lacks, and can choose the wrong order."], "values": {"formation_energy_eV_per_atom": -0.107, "energy_above_hull_meV_per_atom": 0, "cohesive_energy_eV_per_atom": 5.08, "band_gap_eV": 0.0, "states_at_fermi_level_per_eV_per_atom": 0.44, "unenhanced_sommerfeld_coefficient_mJ_per_K2_per_mol_of_atoms": 1.03, "density_g_per_cm3": 9.79, "volume_Å3_per_atom": 12.99, "magnetic_order": "ferrimagnetic", "kind_of_order_is_decided_in_this_method": true, "net_moment_μB_per_formula_unit": 11.88, "formation_energy_with_spin_orbit_eV_per_atom": -0.108, "band_gap_with_spin_orbit_eV": 0.0, "states_at_fermi_level_with_spin_orbit_per_eV_per_atom": 0.43, "dimensions_of_bonding": 3, "is_polar": false, "nearest_neighbours_Å": {"Fe–Fe": 2.39, "Mn–Fe": 2.81, "Ta–Fe": 2.81}, "neighbours": {"Ta": "12 Fe at 2.81 Å and 4 Mn at 2.94 Å", "Mn": "12 Fe at 2.81 Å and 4 Ta at 2.94 Å", "Fe": "6 Fe (3 at 2.39 and 3 at 2.41 Å), 3 Mn at 2.81 Å and 3 Ta at 2.81 Å [icosahedron]"}, "lowest_mixture_of_other_formulas": [{"formula": "Ta3MnFe8", "space_group": "R3m", "share_of_atoms": 0.667, "formation_energy_eV_per_atom": -0.101, "structure_is_from": "Alexandria"}, {"formula": "Fe", "share_of_atoms": 0.222}, {"formula": "Mn", "share_of_atoms": 0.111}], "energy_above_that_mixture_meV_per_atom": -40}, "structure": {"cell": {"a": 6.78}, "sites": [["Ta", "4a", 0, 0, 0], ["Mn", "4c", 0.25, 0.25, 0.25], ["Fe", "16e", 0.6244, 0.6244, 0.6244]], "relaxed_in": "r²SCAN", "before_relaxation": {"source": "a calculated one from the Alexandria database", "space_group": "F-43m", "cell": {"a": 6.746}, "sites": [["Ta", "4a", 0, 0, 0], ["Mn", "4c", 0.25, 0.25, 0.25], ["Fe", "16e", 0.6246, 0.6246, 0.6246]]}}, "notes_on_the_results": {"notes": ["The relaxed crystal is itself among the listed phases, one from Alexandria."]}, "run_times": {"relaxation_and_ground_state": ["The learned potential PET-OMat, first guess at the structure, which DFT may not use (6 atoms): 8 s on 4 vCPUs (Intel Xeon).", "r²SCAN single point, 2 runs (6 atoms, spin-polarised): 13 s (5×5×5 k-mesh) and 19 s (8×8×8 k-mesh, light settings) on 4 vCPUs (AMD EPYC).", "r²SCAN single point (12 atoms, 256 k-points, spin-polarised, light settings): 4.7 min on 16 vCPUs (AMD EPYC).", "r²SCAN relaxation (6 atoms, 8×8×8 k-mesh, spin-polarised, 5 steps): 16 s on 4 vCPUs (AMD EPYC).", "r²SCAN relaxation, 2 runs (spin-polarised): 27 s (12 atoms, 256 k-points, 6 steps) and 30 s (6 atoms, 8×8×8 k-mesh, 9 steps) on 16 vCPUs (AMD EPYC).", "r²SCAN single point, 9 runs (spin-polarised): from 9 s (6 atoms, 8×8×8 k-mesh, light settings) to 35 s (12 atoms, 256 k-points, light settings) on 4 vCPUs (AMD EPYC), summing to 2.9 min.", "r²SCAN single point, 2 runs (12 atoms, spin-polarised): 14 s (256 k-points, light settings) and 18 s (784 k-points) on 16 vCPUs (AMD EPYC).", "r²SCAN single point with band energies (6 atoms, 11×11×11 k-mesh, bands at 108 k-points, spin-polarised): 31 s on 4 vCPUs (AMD EPYC).", "r²SCAN single point with density of states (6 atoms, 6×6×6 k-mesh, 12×12×12 k-mesh for the density of states, spin-polarised): 16 s on 4 vCPUs (AMD EPYC).", "r²SCAN+SOC single point with density of states (6 atoms, 6×6×6 k-mesh, 12×12×12 k-mesh for the density of states): 48 s on 16 vCPUs (AMD EPYC).", "Together these used 2.2 vCPU-hours."]}}